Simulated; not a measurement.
{"formula": "GeOSe", "space_group": "P2_1/c", "property": "Seebeck coefficient against doping and temperature", "of": {"carriers": "holes"}, "method": {"name": "Boltzmann equation at a constant relaxation time, on HSE06's bands with spin–orbit coupling, as our own script fitted them to its levels and r²SCAN's", "program": "The DFT code and BoltzTraP2 26.3.1", "known_error": "In our only tests with gaps over 1 eV in r²SCAN, on three oxides and TiCoSb, whose gaps reach 2.2 eV, it fell short of all 14 measured coefficients, typically by a third."}, "notes": ["BoltzTraP2 interpolated the bands from 221 k-points that symmetry leaves distinct, and misses further points near the edges by about 2 meV.", "Each mass is that of one parabolic band with as many holes and the same conductivity or Seebeck coefficient.", "The values without an axis are for grains of all orientations side by side. In so low a symmetry the axes are the conductivity's principal ones, which are found anew at each doping and temperature.", "While one sign of carrier conducts, the coefficient depends on how the relaxation time changes with energy, and not on its length. The second set of values has scattering in proportion to the density of states, which in doped crystals missed measurements by more, nearly always falling short, and sometimes had the wrong sign.", "Doping only moves the Fermi level in the static crystal's bands, which is crude at 10²¹ per cm³. Phonon drag and polarons are left out, and whether the crystal can be so doped or so heated isn't calculated.", "The remaining notes are on the crystal's structure and ground state.", "The gap in r²SCAN+rVV10 is typically 20 to 30% too narrow, by our tests."], "caution": "Some of these results are doubtful; see the notes after them.", "structure": {"cell": {"a": 7.52, "b": 4.986, "c": 7.128, "beta": 102.85}, "sites": [["Ge", "4e", 0.139, 0.1841, 0.2831], ["O", "4e", 0.0664, 0.6471, 0.7185], ["Se", "4e", 0.3357, 0.1806, 0.5893]], "relaxed_in": "r²SCAN+rVV10", "starting_structure": "a calculated one from the Alexandria database"}, "values": {"net_doping_per_cm3": [1e+18, 1e+19, 1e+20, 1e+21], "seebeck_coefficient_microvolt_per_K": {"300 K": [650, 452, 257, 84], "600 K": [726, 528, 331, 142], "900 K": [770, 572, 374, 181]}, "seebeck_coefficient_with_scattering_by_density_of_states_microvolt_per_K": {"300 K": [600, 403, 213, 59], "600 K": [688, 490, 293, 109], "900 K": [734, 536, 338, 146]}, "seebeck_coefficient_by_axis_microvolt_per_K": {"best conducting": {"300 K": [647, 449, 254, 79], "600 K": [718, 520, 322, 148], "900 K": [773, 575, 377, 182]}, "second": {"300 K": [659, 461, 265, 88], "600 K": [733, 535, 337, 130], "900 K": [760, 562, 364, 170]}, "third": {"300 K": [599, 401, 207, 120], "600 K": [753, 556, 363, 211], "900 K": [836, 638, 442, 258]}}, "conductivity_over_relaxation_time_1e18_per_ohm_m_s": {"300 K": [0.0087, 0.086, 0.83, 6.3], "600 K": [0.0063, 0.063, 0.61, 5.2], "900 K": [0.0049, 0.049, 0.49, 4.3]}, "conductivity_over_relaxation_time_by_axis_1e18_per_ohm_m_s": {"best conducting": {"300 K": [0.013, 0.13, 1.3, 9.5], "600 K": [0.0093, 0.092, 0.9, 7.6], "900 K": [0.0071, 0.071, 0.7, 6.3]}, "second": {"300 K": [0.011, 0.11, 1.1, 8.9], "600 K": [0.0088, 0.088, 0.87, 7.4], "900 K": [0.0069, 0.069, 0.68, 5.9]}, "third": {"300 K": [0.0012, 0.011, 0.1, 0.47], "600 K": [0.00073, 0.0073, 0.071, 0.64], "900 K": [0.00072, 0.0072, 0.072, 0.72]}}, "fermi_level_below_the_valence_band_top_eV": {"300 K": [-0.14, -0.08, -0.02, 0.08], "600 K": [-0.33, -0.21, -0.09, 0.05], "900 K": [-0.55, -0.37, -0.19, 0.01]}, "conductivity_mass_in_electron_masses": {"300 K": [3.2, 3.3, 3.4, 4.5], "600 K": [4.5, 4.5, 4.6, 5.4], "900 K": [5.7, 5.7, 5.8, 6.5]}, "seebeck_mass_in_electron_masses": {"300 K": [3.4, 3.4, 3.3, 2.9], "600 K": [3.0, 3.0, 3.0, 2.8], "900 K": [2.8, 2.8, 2.8, 2.7]}, "highest_power_factor_over_relaxation_time_1e10_W_per_m_K2_s": {"300 K": 6.6, "600 K": 11, "900 K": 14}, "doping_at_that_power_factor_per_cm3": {"300 K": 3e+20, "600 K": 6e+20, "900 K": 1e+21}, "seebeck_coefficient_at_that_power_factor_microvolt_per_K": {"300 K": 171, "600 K": 178, "900 K": 181}, "gap_of_these_bands_eV": 2.97}, "ground_state": {"method": "r²SCAN+rVV10", "program": "dft", "energy_above_hull_meV_per_atom": 104, "magnetic_order": "none"}, "notes_on_the_results": {"notes": ["The bands are r²SCAN's, corrected by a fit to HSE06's own levels at 38 k-points. Near the edges the fit misses a point that is left out of it by about 2 meV, on average.", "The bands have a gap of 2.97 eV, against a gap of 2.33 eV in r²SCAN with spin–orbit coupling.", "Within 0.3 eV of their top, the valence bands have maxima at a point near k = (0.13, 0, 0.08) (2 valleys), at the zone-boundary point k = (0, 0, 0.5) (one valley, 0.20 eV lower) and at the zone-boundary point k = (0.5, 0.5, 0) (one valley, 0.28 eV lower). Here k is in the reciprocal axes of the conventional cell. Valleys with a barrier of under 15 meV between them count as one.", "The highest power factor is sought among the dopings of 10¹⁷ to 10²¹ per cm³ that give the coefficient the carriers' own sign, and leave the Fermi level within 0.5 eV of the gap. At 900 K it is still rising at one of those limits.", "The remaining notes are on the crystal's structure and ground state.", "The crystal's relaxation moved far from the starting structure."]}, "run_times": {"this_property": ["r²SCAN single point, 2 runs (12 atoms): 10 s (36 k-points) and 19 s (150 k-points) on 4 vCPUs (AMD EPYC).", "r²SCAN single point with band energies (12 atoms, 36 k-points, bands at 103 k-points): 11 s on 16 vCPUs (AMD EPYC).", "r²SCAN single point with band energies (12 atoms, 36 k-points, bands at 15 k-points): 10 s on 4 vCPUs (AMD EPYC).", "r²SCAN+SOC single point with band energies, 5 runs (12 atoms, 36 k-points): from 14 s (bands at 4 k-points) to 46 s (bands at 102 k-points) on 16 vCPUs, summing to 2.1 min.", "Gaussian-process model of a hybrid's correction to the bands, 3 runs: 1 to 2 s each on 4 vCPUs (AMD EPYC), summing to 5 s.", "HSE06+SOC single point with band energies, 2 runs (12 atoms, 18 k-points, light settings): 1.7 min (bands at 12 k-points) and 3.7 min (bands at 18 k-points) on 16 vCPUs (Intel Xeon).", "BoltzTraP2, band interpolation and Boltzmann transport (12 atoms, 9 bands, 221 irreducible k-points): 3 s on 4 vCPUs (AMD EPYC).", "BoltzTraP2, band interpolation and search for valleys (12 atoms, 9 bands, 221 irreducible k-points): 2 s on 4 vCPUs (AMD EPYC).", "Together these used 2.1 vCPU-hours."]}}